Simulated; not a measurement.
{"step": "Rh(MeCp)(chd)* + O* → Rh(cyclo[CH2CHCHCHCHCH])(MeCp)* + OH*", "abbreviations": {"MeCp": "methylcyclopentadienyl, C6H7", "chd": "1,3-cyclohexadiene, C6H8"}, "face": "Rh(100)", "about": "Part of a network of reactions for the thermal atomic layer deposition of Rh on itself. The slab was cut from the crystal at rev-vdW-DF2's lattice (a = 3.811 Å), and is 7.6 Å thick, with its lowest 60% of atoms held. In rev-vdW-DF2 its surface energy is 14% above that of the lowest face that was tried, (111). In rev-vdW-DF2's tests of this slab with Cl, CO and an adatom, a finer k-mesh than the energies' moved an energy of adsorption by up to 0.01 eV (0.6%), a wider cell (where the site was the same) by 0.007 eV (0.4%), and more held layers by 0.02 eV (1.1%), where the percentages are of those energies' mean size.", "method": "Plane-wave PAW DFT in our DFT code. rev-vdW-DF2 made the structures and vibrations, from starts that learned potentials proposed, and r²SCAN+rVV10, optB88-vdW and RPBE are single points on those structures. optB88-vdW is close kin to rev-vdW-DF2, so their agreement shows little, and RPBE has no dispersion, so it binds large fragments too weakly. A star marks what is adsorbed. Each fragment is alone in its cell on a clean face, where a film that grows is crowded and rough. Energies are electronic, with no zero-point energy unless they say so. The slab is Rh125, with its lowest 75 atoms held, in a cell of 1.82 nm² by 27.5 Å, with a dipole correction. Its k-mesh is 2×2 shifted for structures and 3×3 shifted for energies, which are extrapolated from a Gaussian smearing of 0.2 eV. Each energy had a search for lower electronic states. rev-vdW-DF2's also tested for a magnet, and the other methods have spin only where it found one. Wavenumbers are with the slab held still, so by the reduced mass the stretch of a bond to one of its atoms is too low, by up to about half where that atom is much the lighter. Reactants and products are each at their lowest found, and apart, from runs that aren't among those timed here. For a metal complex that any cycle doses, a whole silane, H2, O2, O3 and N2O, that is only among the forms in which it lands from the gas. Atoms count as bonded within 1.22 times the sum of their covalent radii plus 0.1 Å, and hollows of different stacking aren't told apart.", "search": "The learned potential PET-MAD began 18 scans and 40 guesses with the bonds half made, and refined the lowest, which it also tried at 24 other places. Another learned potential climbed from 32 copies of the lowest tops. DFT tried 4 of the lowest paths, and a lower one may exist. Moves between sites and conformers are taken to be faster than the step. One calculator jumped between all these structures, which is the likely cause of any warning on its trajectory's energy.", "known_errors": ["Against 15 barriers of small molecules on Ru, Rh, Ir and NiAl, derived from measurements (three are those of functionals that match molecular beams, one of them RPBE), the mean absolute error was 0.41 eV (46% of the mean size) in rev-vdW-DF2, 0.50 (55%) in r²SCAN+rVV10, 0.35 (39%) in optB88-vdW and 0.16 (18%) in RPBE. On average rev-vdW-DF2 put the 7 from the gas 0.56 eV (77%) too low, the 5 splittings on the surface 0.29 eV (31%) too low and the 3 recombinations 0.28 eV (22%) too high. In rev-vdW-DF2, 29 differences between them of over 0.2 eV (0.87 on average) were 58% off, and 86% had the right sign. So rev-vdW-DF2 missed our pass mark (0.2 eV and 25%, with differences under 50% off and 85% right in sign). RPBE met it. Trends between faces are barely tested. No measured case had a halogen, a precursor or a large ligand, or was on Mo or a silicide.", "In all 26 whole reactions that were checked against tabulated enthalpies (of metal halides, carbonyls and RuO₄), all four methods put the way from the gaseous precursor to the film too far uphill, by a mean 1.6 to 1.9 eV a molecule (47% to 57% of the mean size). Their spread doesn't show this error, and how it's shared among the steps is unknown.", "A random 162 steps were searched again on PET-MAD alone, about three times as hard and from another seed. In rev-vdW-DF2 its top was over 0.1 eV lower (about 14% of a typical barrier) in 24, and that much higher in 11. Only 10 of the lower ones were converged saddles that lead to the products, and those were at most 0.5 eV lower.", "As a test of the program alone, VASP made r²SCAN+rVV10 single points on the same structures for 1099 steps of smaller fragments without spin. Its barriers differed from our DFT code's by a mean 0.004 eV (0.6% of their mean size), and by at most 0.03."], "outcome": "The top is a saddle that was converged on DFT's forces, with a negative curvature along its mode. DFT relaxations from its two sides gave the structures before and after it. Those could stop at 0.05 eV/Å, so either may be a shelf and no true minimum.", "top_above_the_reactants_eV": {"rev-vdW-DF2": -0.68, "r²SCAN+rVV10": -0.74, "optB88-vdW": -0.71, "RPBE": 0.11, "range": "0.85 eV, 152% of their mean size (0.06 eV without RPBE)"}, "reaction_energy_eV": {"rev-vdW-DF2": -3.08, "r²SCAN+rVV10": -3.39, "optB88-vdW": -3.02, "RPBE": -1.93, "range": "1.46 eV, 51% of their mean size (0.37 eV without RPBE)", "signs": "agree"}, "rates": {"about": "By transition-state theory, at kT/h over the highest in free energy of the top and the two sides, with no tunnelling, diffusion or count of equivalent paths. Where two fragments meet, a constant is per site, and is to be multiplied by both coverages. The adsorbate's atoms vibrate harmonically on a rigid slab, with imaginary modes and those under 50 cm⁻¹ raised to that, which understates the entropy of what is loosely bound.", "°C": [200, 300, 400], "forward": {"rev-vdW-DF2_zero_point_change_to_the_top_eV": -0.17, "rev-vdW-DF2_prefactor_over_the_top_at_300_°C_per_s": "1.5e+12", "log10_rate_constant_per_s": {"rev-vdW-DF2": [13.0, 13.1, 13.1], "r²SCAN+rVV10": [13.0, 13.1, 13.1], "optB88-vdW": [13.0, 13.1, 13.1], "RPBE": [12.8, 12.7, 12.7], "range": [0.2, 0.4, 0.4], "range_without_RPBE": [0.0, 0.0, 0.0]}}, "backward": {"rev-vdW-DF2_zero_point_change_to_the_top_eV": -0.13, "rev-vdW-DF2_prefactor_over_the_top_at_300_°C_per_s": "5.8e+13", "log10_rate_constant_per_s": {"rev-vdW-DF2": [-18.6, -12.7, -8.6], "r²SCAN+rVV10": [-21.9, -15.5, -10.9], "optB88-vdW": [-18.0, -12.2, -8.1], "RPBE": [-6.6, -3.0, -0.5], "range": [15.3, 12.5, 10.4], "range_without_RPBE": [3.9, 3.3, 2.8]}}}, "in_rev-vdW-DF2": {"apart": {"Rh(MeCp)(chd)*": "C to 1 Rh (×5)", "O*": "O to 4 Rh", "Rh(cyclo[CH2CHCHCHCHCH])(MeCp)*": "Rh to 4 Rh; C to 1 Rh (×8)", "OH*": "O to 2 Rh"}, "along_the_path": {"before": {"eV_against_the_top_on_the_structures_mesh": -0.67, "parting_C21–H22_Å": 1.11, "forming_H22–O29_Å": 2.42, "bonded": "Rh to 4 Rh; C to 1 Rh (×5); O to 2 Rh"}, "top": {"eV_against_the_top_on_the_structures_mesh": 0.0, "parting_C21–H22_Å": 1.33, "forming_H22–O29_Å": 1.25, "bonded": "Rh to 4 Rh; C to 1 Rh (×5); O to 2 Rh"}, "after": {"eV_against_the_top_on_the_structures_mesh": -0.41, "parting_C21–H22_Å": 2.19, "forming_H22–O29_Å": 0.98, "bonded": "Rh to 4 Rh; C to 1 Rh (×5); O to 2 Rh"}}, "at_the_top": {"bonds_to_the_slab_Å": {"Rh1–Rh(s)": [2.51, 2.62, 2.72, 2.9], "C6–Rh(s)": [2.25], "C7–Rh(s)": [2.1], "C9–Rh(s)": [2.18], "C11–Rh(s)": [2.15], "C13–Rh(s)": [2.17], "O29–Rh(s)": [1.96, 2.0]}, "own_bonds_Å": {"C2–C6": 1.5, "C6–C7": 1.47, "C7–C9": 1.48, "Rh1–C11": 2.47, "C9–C11": 1.5, "C6–C13": 1.44, "C11–C13": 1.47, "Rh1–C15": 2.1, "C15–C17": 1.44, "C17–C19": 1.39, "C19–C21": 1.42, "C21–H22": 1.33, "C21–C24": 1.51, "Rh1–C27": 2.19, "C15–C27": 1.42, "C24–C27": 1.51, "H22–O29": 1.25}, "bader_charge_e": -0.64, "bader_charges_e": {"Rh1": 0.2, "C2": 0.01, "C6": -0.06, "C7": -0.1, "C9": -0.11, "C11": -0.14, "C13": -0.09, "C15": -0.09, "C17": -0.07, "C19": -0.01, "C21": -0.12, "C24": 0.03, "C27": -0.07, "O29": -0.85}, "work_function_eV": {"clean": 5.37, "with_it": 4.28}, "d_band_centre_of_the_bonded_atoms_when_clean_eV": -1.69, "largest_move_of_a_slab_atom_Å": 0.2, "wavenumbers_cm-1": "1253i 44 55 63 75 97 109 125 135 137 146 157 169 180 250 308 323 327 339 350 375 402 454 528 531 548 570 573 614 638 715 736 748 771 804 816 826 839 843 879 892 896 920 929 934 960 967 985 987 990 1037 1082 1100 1111 1129 1146 1156 1185 1223 1240 1258 1274 1279 1310 1332 1344 1372 1383 1407 1415 1420 1443 1509 2506 2700 2856 2857 2914 2970 2998 3017 3017 3017 3055 3064 3078 3086", "structure_Å": "Rh1 0.00 0.00 1.93; C2 -6.10 0.52 2.82; H3 -6.90 -0.06 2.33; H4 -6.38 1.59 2.79; H5 -6.06 0.20 3.88; C6 -4.77 0.28 2.17; C7 -4.19 -1.07 2.05; H8 -4.67 -1.91 2.57; C9 -2.72 -0.95 2.04; H10 -2.15 -1.64 2.68; C11 -2.41 0.52 2.08; H12 -1.64 0.89 2.82; C13 -3.69 1.23 2.16; H14 -3.77 2.24 2.57; C15 0.82 0.41 3.82; H16 0.57 1.43 4.11; C17 0.14 -0.71 4.43; H18 -0.77 -0.53 5.00; C19 0.68 -1.99 4.36; H20 0.14 -2.81 4.84; C21 1.86 -2.30 3.63; H22 1.29 -2.79 2.53; H23 2.42 -3.19 3.95; C24 2.68 -1.15 3.10; H25 3.16 -1.42 2.11; H26 3.56 -0.97 3.76; C27 1.92 0.14 2.96; H28 2.51 0.99 2.61; O29 0.70 -2.99 1.44; Rh(s) -1.74 -1.51 0.18; Rh(s) -1.71 1.16 0.15; Rh(s) 1.05 -1.54 0.10; Rh(s) 1.06 1.18 -0.01; Rh(s) -4.44 1.18 0.14; Rh(s) -4.41 -1.55 0.01; Rh(s) 1.04 -4.34 0.07"}}, "notes": ["Rh(MeCp)(chd)* is taken as it lands from the gas, with no full bond from its Rh to the slab. A form with one may be much lower, and may be the one in which it lands on another face.", "Whatever has over nine atoms other than H is in a wider cell than the rest. Each energy is taken against its own cell's clean slab.", "In rev-vdW-DF2, r²SCAN+rVV10, optB88-vdW the top lies below the reactants or the products, so the barrier is only the rise to the higher of those."], "notes_on_the_results": {"doubts": ["The minimum just before the top, with the reactants side by side, lies 1.35 eV below them apart, so the barrier from there is that much higher."]}, "run_times": ["a search for a fragment's poses with the learned potential PET-MAD (153 atoms): 1,445 s on 16 vCPUs (Intel Xeon).", "a search for a step's saddles with the learned potential PET-MAD (154 atoms): 5,472 s on 16 vCPUs (AMD EPYC).", "rev-vdW-DF2 search for a saddle and its ends in our DFT code, with the learned potential PET-MAD choosing the steps, 2 runs (154 atoms): 6,024 to 7,425 s each on 16 vCPUs (AMD EPYC, Intel Xeon).", "rev-vdW-DF2 relaxation of a slab in our DFT code (125 atoms): 209 s on 16 vCPUs (Intel Xeon).", "a run of our DFT code that needed more memory, 2 runs (125 to 154 atoms): 521 to 1,071 s each on 16 vCPUs (Intel Xeon).", "rev-vdW-DF2 single point on a slab in our DFT code, with a search for lower electronic states, 2 runs (125 to 154 atoms): 689 to 957 s each on 32 vCPUs (Intel Xeon).", "r²SCAN+rVV10 single point on a slab in our DFT code, with a search for lower electronic states, 2 runs (125 to 154 atoms): 452 to 551 s each on 16 vCPUs (AMD EPYC, Intel Xeon).", "optB88-vdW single point on a slab in our DFT code, with a search for lower electronic states, 2 runs (125 to 154 atoms): 224 to 379 s each on 16 vCPUs (AMD EPYC, Intel Xeon).", "RPBE single point on a slab in our DFT code, with a search for lower electronic states, 2 runs (125 to 154 atoms): 101 to 141 s each on 16 vCPUs (AMD EPYC).", "rev-vdW-DF2 single point on a slab in our DFT code, with a search for lower electronic states (125 atoms): 273 s on 16 vCPUs (Intel Xeon).", "searches for saddles and their ends with a learned potential, and not DFT (154 atoms): 15 s on one shared H100.", "rev-vdW-DF2 force constants of an adsorbate by finite differences in our DFT code, 5 runs (154 atoms): 1,599 to 6,854 s each on 16 vCPUs (AMD EPYC, Intel Xeon)."]}